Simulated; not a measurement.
{"formula": "BaPd(SO4)2", "space_group": "C2/m", "property": "point defect", "of": {"defect": "K on Ba's site"}, "method": {"name": "HSE06 supercell at one k-point, with the atoms held where r²SCAN left them after a search in PBEsol, and corrected for its size", "program": "VASP 6.6.1, with our DFT code for the band gap and the permittivities, and pydefect 0.10.1 for the correction", "known_error": "Only two deep acceptors' levels were checked, which were 0.06 and 0.13 eV deeper than measured; it binds localised holes less deeply than our study in r²SCAN, by up to 2 eV in the widest gaps."}, "notes": ["Charges from +1 to −1 were calculated, in a supercell of 48 atoms whose images lie 9.6 Å apart. There, at one mean-value k-point, away from Γ, VASP relaxed eight defect structures with PBEsol, and then, with r²SCAN, the best at each charge that the defect held. A relaxation stops, often at its first step in the second functional, once it is predicted to gain under 4 meV more in the first or 8 meV in the second, and that gain is counted. One that runs out of steps may have up to 50 meV left. The size correction (after Kumagai and Oba) uses a static permittivity of 4.9 to 8.3 by axis.", "The remaining notes are on the crystal's structure and ground state.", "In our tests on compounds of Rh, Ir, Pd, Pt or Au with oxygen or a halogen, the gap in r²SCAN was typically 30 to 50% narrower than HSE06's, which may itself be too wide."], "caution": "Some of these results are doubtful; see the notes after them.", "structure": {"cell": {"a": 10.408, "b": 5.069, "c": 8.14, "beta": 118.7}, "sites": [["Ba", "2a", 0, 0, 0], ["Pd", "2c", 0, 0, 0.5], ["S", "4i", 0.406, 0, 0.232], ["O", "4i", 0.285, 0, 0.2724], ["O", "4i", 0.3637, 0, 0.0317], ["O", "8j", 0.0027, 0.2606, 0.314]], "relaxed_in": "r²SCAN", "starting_structure": "a calculated one from the Alexandria database"}, "values": {"stable_charges": null, "transition_levels": null}, "ground_state": {"method": "r²SCAN", "program": "our DFT code", "energy_above_hull_meV_per_atom": 25, "magnetic_order": "none"}, "notes_on_the_results": {"notes": ["VASP then ran HSE06 on four of the defect's structures and on the perfect cell, with the atoms held. Those are the states that were stable in r²SCAN or might become so, and the hybrid hasn't tested any other charge. The valence-band top is the perfect cell's highest level, moved by r²SCAN's step from its k-point to the true top, and the gap of 3.3 eV is HSE06's by our DFT code.", "Its levels in HSE06 aren't settled, since not every run finished soundly.", "Counting from the valence-band top, the study from r²SCAN's energies, in the same gap, has (0/−1) at 1.37 eV. That study's energy at a charge of 0 isn't plain r²SCAN's, whose self-interaction tends to spread a carrier. The trapped hole's energy is taken from its orbital, as calculated in the same structure without that carrier.", "These further numbers aren't settled. By HSE06's own states, at 0 and −1, (0/−1) lies 0.50 eV above the valence-band top."]}, "run_times": {"this_property": ["Our DFT code, r²SCAN single point (12 atoms, 60 k-points): 12 s on 4 vCPUs (Intel Xeon).", "Our DFT code, HSE06 single point with band energies (12 atoms, 60 k-points, bands at 2 k-points): 52 s on 16 vCPUs (Intel Xeon).", "Our DFT code, r²SCAN single point with band energies (12 atoms, 100 k-points, bands at 4 k-points): 12 s on 4 vCPUs (Intel Xeon).", "Our DFT code, r²SCAN DFPT Γ-point phonons, permittivity and Born charges with their ground state (12 atoms, 100 k-points, further k-points of its own for the field's response): 56 s on 16 vCPUs (Intel Xeon).", "pydefect, finite-size charge corrections, 16 runs: 2 to 3 s each on 4 vCPUs (AMD EPYC), summing to 37 s.", "Its runs, timed or not, include those on the perfect crystal, and the semilocal search for the defect's structures."]}}